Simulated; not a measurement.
{"series": "Reduction of M(IV) with 3 × chloride, at a net charge of −1, to M(II), with a proton for each electron", "what_changes": "the element M", "about": "These values are gathered from the members' own records, and the series may have further members that aren't given here. A pair of members is compared in the methods that have both. The methods disagree on it if two put it in opposite orders, each by more than any stated margin, and it's otherwise too close to tell if one is within that margin. Signs are counted likewise. A percentage is null where the mean size is within the margin. Agreement between methods doesn't show that they're right.", "quantities": [{"quantity": "standard potential against the hydrogen electrode, in V, with 12 outer waters", "methods_and_checks": ["Single points in def2-TZVPD and SMD water, with any CCSD(T) in a local approximation (DLPNO) and near its basis limit, on B3LYP-D4's structures and vibrations of the lowest forms that a learned potential proposed, at 25 °C. Any CCSD(T) has ωB97M-V's outer waters. All methods share their arrangements, which scatter by about 6 kJ/mol a solute, so small differences between members may be chance. Against 76 potentials that were measured, or follow from measured constants, ωB97M-V's values with 12 outer waters were 0.20 V off on average (34% of their mean size), with a mean error of +0.12. The other methods' average misses were: PBE0-D3(BJ) 0.19, r²SCAN-D4 0.31, CCSD(T) 0.08 (on 12). Between like-charged cases that differ only in the ion or the ligand, the 104 changes were off by 35% of their measured mean size, and 96% of the 83 of 0.2 V or more had the right sign. Within one oxidation state, the 46 changes were off by 14% of their measured mean size, and 100% of the 35 of 0.2 V or more had the right sign. The check of ωB97M-V, whose marks were 0.3 V, 50% and 85%, was passed."], "members": [{"member": "Ge", "note": "[GeCl₃(OH)₂]⁻ + 2 H⁺ + 2 e⁻ ⇌ [GeCl₃]⁻ + 2 H₂O.", "ωB97M-V": -0.01, "PBE0-D3(BJ)": 0.06, "r²SCAN-D4": -0.08, "CCSD(T)": 0.09}, {"member": "Sn", "note": "[SnCl₃(OH)₂(H₂O)]⁻ + 2 H⁺ + 2 e⁻ ⇌ [SnCl₃]⁻ + 3 H₂O.", "ωB97M-V": 0.23, "PBE0-D3(BJ)": 0.36, "r²SCAN-D4": 0.15, "CCSD(T)": 0.22}, {"member": "Pt", "note": "[PtCl₃(OH)₂(H₂O)]⁻ + 2 H⁺ + 2 e⁻ ⇌ [PtCl₃(H₂O)]⁻ + 2 H₂O. Its record lists a doubt.", "ωB97M-V": 1.2, "PBE0-D3(BJ)": 1.18, "r²SCAN-D4": 0.92, "CCSD(T)": 1.15}], "agreement": {"margin": 0.05, "all methods": {"on_each_member's_sign": {"agree": 2, "disagree": 1}, "on_each_pair's_order": {"agree": 3, "disagree": 0}}, "PBE0-D3(BJ) against ωB97M-V": {"on_each_member's_sign": {"agree": 2, "disagree": 0, "too_close_to_tell": 1}, "on_each_pair's_order": {"agree": 3, "disagree": 0}, "mean_difference": 0.06, "mean_absolute_difference_as_percent_of_the_mean_size": 15.3, "mean_absolute_difference_in_changes_between_members_as_percent_of_their_mean_size": 12.4}, "r²SCAN-D4 against ωB97M-V": {"on_each_member's_sign": {"agree": 2, "disagree": 0, "too_close_to_tell": 1}, "on_each_pair's_order": {"agree": 3, "disagree": 0}, "mean_difference": -0.143, "mean_absolute_difference_as_percent_of_the_mean_size": 29.9, "mean_absolute_difference_in_changes_between_members_as_percent_of_their_mean_size": 17.4}, "CCSD(T) against ωB97M-V": {"on_each_member's_sign": {"agree": 2, "disagree": 0, "too_close_to_tell": 1}, "on_each_pair's_order": {"agree": 3, "disagree": 0}, "mean_difference": 0.0133, "mean_absolute_difference_as_percent_of_the_mean_size": 11.1, "mean_absolute_difference_in_changes_between_members_as_percent_of_their_mean_size": 12.4}}}, {"quantity": "standard potential against the hydrogen electrode, in V, with no outer waters", "methods_and_checks": ["Single points in def2-TZVPD and SMD water, with any CCSD(T) in a local approximation (DLPNO) and near its basis limit, on B3LYP-D4's structures and vibrations of the lowest forms that a learned potential proposed, at 25 °C. Each species' form was chosen by ωB97M-V, allowing for outer waters, and so needn't be its lowest without them, or in another method. Against 76 potentials that were measured, or follow from measured constants, ωB97M-V's values with no outer waters were 0.47 V off on average (83% of their mean size), with a mean error of +0.43. The other methods' average misses were: PBE0-D3(BJ) 0.36, r²SCAN-D4 0.27, LC-ωPBE-D3(BJ) 0.44, CCSD(T) 0.29 (on 12). Between like-charged cases that differ only in the ion or the ligand, the 104 changes were off by 29% of their measured mean size, and 99% of the 83 of 0.2 V or more had the right sign. Within one oxidation state, the 46 changes were off by 18% of their measured mean size, and 100% of the 35 of 0.2 V or more had the right sign. The check of ωB97M-V, whose marks were 0.3 V, 50% and 85%, was missed."], "members": [{"member": "Ge", "note": "[GeCl₃(OH)₂]⁻ + 2 H⁺ + 2 e⁻ ⇌ [GeCl₃]⁻ + 2 H₂O.", "ωB97M-V": 0.13, "PBE0-D3(BJ)": 0.15, "r²SCAN-D4": 0.03, "LC-ωPBE-D3(BJ)": 0.01, "CCSD(T)": 0.23}, {"member": "Sn", "note": "[SnCl₃(OH)₂(H₂O)]⁻ + 2 H⁺ + 2 e⁻ ⇌ [SnCl₃]⁻ + 3 H₂O.", "ωB97M-V": 0.47, "PBE0-D3(BJ)": 0.56, "r²SCAN-D4": 0.38, "LC-ωPBE-D3(BJ)": 0.39, "CCSD(T)": 0.47}, {"member": "Pt", "note": "[PtCl₃(OH)₂(H₂O)]⁻ + 2 H⁺ + 2 e⁻ ⇌ [PtCl₃(H₂O)]⁻ + 2 H₂O. Its record lists a doubt.", "ωB97M-V": 1.27, "PBE0-D3(BJ)": 1.21, "r²SCAN-D4": 0.93, "LC-ωPBE-D3(BJ)": 1.27, "CCSD(T)": 1.22}], "agreement": {"margin": 0.05, "all methods": {"on_each_member's_sign": {"agree": 2, "disagree": 0, "too_close_to_tell": 1}, "on_each_pair's_order": {"agree": 3, "disagree": 0}}, "PBE0-D3(BJ) against ωB97M-V": {"on_each_member's_sign": {"agree": 3, "disagree": 0}, "on_each_pair's_order": {"agree": 3, "disagree": 0}, "mean_difference": 0.0167, "mean_absolute_difference_as_percent_of_the_mean_size": 9.1, "mean_absolute_difference_in_changes_between_members_as_percent_of_their_mean_size": 13.2}, "r²SCAN-D4 against ωB97M-V": {"on_each_member's_sign": {"agree": 2, "disagree": 0, "too_close_to_tell": 1}, "on_each_pair's_order": {"agree": 3, "disagree": 0}, "mean_difference": -0.177, "mean_absolute_difference_as_percent_of_the_mean_size": 28.3, "mean_absolute_difference_in_changes_between_members_as_percent_of_their_mean_size": 21.9}, "LC-ωPBE-D3(BJ) against ωB97M-V": {"on_each_member's_sign": {"agree": 2, "disagree": 0, "too_close_to_tell": 1}, "on_each_pair's_order": {"agree": 3, "disagree": 0}, "mean_difference": -0.0667, "mean_absolute_difference_as_percent_of_the_mean_size": 10.7, "mean_absolute_difference_in_changes_between_members_as_percent_of_their_mean_size": 10.5}, "CCSD(T) against ωB97M-V": {"on_each_member's_sign": {"agree": 3, "disagree": 0}, "on_each_pair's_order": {"agree": 3, "disagree": 0}, "mean_difference": 0.0167, "mean_absolute_difference_as_percent_of_the_mean_size": 8.0, "mean_absolute_difference_in_changes_between_members_as_percent_of_their_mean_size": 13.2}}}]}